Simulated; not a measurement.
{"formula": "K3RhO3", "space_group": "P-1", "property": "orbital make-up of the electronic states", "method": {"name": "r²SCAN, with Löwdin's projections of the states", "program": "our DFT code", "known_error": "In our tests on 61 crystals, our DFT code and VASP agreed within 0.05 eV on a centre and 1 point on a share nine times in ten, but another choice of orbitals often changes a share by 10 to 60% of itself, and typically moves a centre by 0.1 eV, or by 0.3 for an early metal's d and 0.7 for a metal's p."}, "notes": ["Our DFT code projects the states on free atoms' orbitals, made orthogonal by Löwdin's method, and our own script averages over energy, so counts and shares are approximate.", "A shell's centre is the mean energy of the middle 80% of its filled states, over all its element's atoms, and its marks are the means around their 10% and 90% points. Its count includes its share of the bonds, so a formally empty shell has one too.", "What a shell has below the lowest energy that is counted, as in the 2s bands of N, O and F, is left out, so its count can be short.", "Energies are from the valence-band top, and states are counted down to −12 eV, or −17 for K 3p. A shell may have gaps between its marks, so its centre is a mean and needn't be a level. Weight in a distant band can pull a mark far out, and the centre too.", "The shares of the highest filled and the lowest empty state are means over any states that are degenerate with them. Those within 0.3 eV can differ, since a flatter band nearby can outweigh that state.", "The rest of the states lies in shells that aren't named, such as most elements' outer s, or in no orbital, as between the atoms. Most metals' empty p shells aren't projected on, so their neighbours' counts and shares take in part of that weight.", "The remaining notes are on the crystal's structure and ground state.", "In our tests on compounds of Rh, Ir, Pd, Pt or Au with oxygen or a halogen, the gap in r²SCAN was typically 30 to 50% narrower than HSE06's, which may itself be too wide."], "caution": "The crystal's structure or ground state is in some doubt; see the notes after the results.", "structure": {"cell": {"a": 6.172, "b": 6.405, "c": 7.314, "alpha": 83.81, "beta": 101.08, "gamma": 100.96}, "sites": [["K", "2i", 0.2688, 0.1784, 0.4549], ["K", "2i", 0.2618, 0.1835, 0.9464], ["K", "2i", 0.2465, 0.6368, 0.2344], ["Rh", "2i", 0.2766, 0.7381, 0.7529], ["O", "2i", 0.0338, 0.7469, 0.8621], ["O", "2i", 0.3294, 0.5016, 0.6607], ["O", "2i", 0.4906, 0.98, 0.7505]], "relaxed_in": "r²SCAN", "starting_structure": "a calculated one from the Open Quantum Materials Database"}, "values": {"filled_shells": {"K 3p": {"electrons_per_atom": 5.9, "centre_eV": -14.17, "lower_mark_eV": -14.6, "upper_mark_eV": -13.9}, "Rh 4d": {"electrons_per_atom": 7.4, "centre_eV": -2.93, "lower_mark_eV": -5.9, "upper_mark_eV": -0.1}, "O 2p": {"electrons_per_atom": 5.0, "centre_eV": -3.68, "lower_mark_eV": -5.6, "upper_mark_eV": -1.2}}, "shares_within_0.3_eV_of_the_valence_band_top_percent": {"Rh 4d": 55, "O 2p": 42, "the rest": 3}, "shares_within_0.3_eV_of_the_conduction_band_bottom_percent": {"Rh 4d": 47, "O 2p": 43, "the rest": 10}, "shares_of_the_highest_filled_state_percent": {"Rh 4d": 54, "O 2p": 43, "the rest": 2}, "shares_of_the_lowest_empty_state_percent": {"Rh 4d": 47, "O 2p": 41, "the rest": 12}}, "ground_state": {"method": "r²SCAN", "program": "our DFT code", "energy_above_hull_meV_per_atom": 51, "magnetic_order": "none"}, "notes_on_the_results": {"notes": ["The highest energy at which K 3p holds most of the states is −13.82 eV, and the next band begins 7.80 eV above that.", "The remaining notes are on the crystal's structure and ground state.", "The crystal's relaxation moved far from the starting structure.", "Started from a learned potential's guess instead, DFT relaxes the crystal into another form, with space group Cmcm and 19.43 Å³ per atom, which is 34 meV per atom lower, and which the energy above the hull doesn't count."]}, "run_times": {"this_property": ["Our DFT code, r²SCAN single point with density of states (14 atoms, 80 k-points, 720-point k-mesh for the density of states): 29 s on 16 vCPUs (AMD EPYC)."]}}